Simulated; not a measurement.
{"formula": "Ca2Ni3RuAs4", "space_group": "P-4m2", "property": "orbital make-up of the electronic states", "method": {"name": "r²SCAN, with Löwdin's projections of the states", "program": "our DFT code", "known_error": "In our tests on 61 crystals, our DFT code and VASP agreed within 0.05 eV on a centre and 1 point on a share nine times in ten, but another choice of orbitals often changes a share by 10 to 60% of itself, and typically moves a centre by 0.1 eV, or by 0.3 for an early metal's d and 0.7 for a metal's p."}, "notes": ["Our DFT code projects the states on free atoms' orbitals, made orthogonal by Löwdin's method, and our own script averages over energy, so counts and shares are approximate.", "A shell's centre is the mean energy of the middle 80% of its filled states, over all its element's atoms, and its marks are the means around their 10% and 90% points. Its count includes its share of the bonds, so a formally empty shell has one too.", "Energies are from the Fermi level, and states are counted down to −12 eV, or −17 for As 4s and As 4p. A shell may have gaps between its marks, so its centre is a mean and needn't be a level. Weight in a distant band can pull a mark far out, and the centre too.", "Densities of states are of both spins, and are converged to about 5%, except beside narrow peaks and in dips. Those at the Fermi level are averaged over about 0.1 eV, so beside a steep edge they take in its tail.", "The rest of the states lies in shells that aren't named, such as most elements' outer s, or in no orbital, as between the atoms. Most metals' empty p shells aren't projected on, so their neighbours' counts and shares take in part of that weight.", "The empty d shell of Ca is projected on for the shares, and not for the counts.", "The d shell of Ca is wide enough to take in part of the neighbours' states, so its weight at the Fermi level can be too high."], "caution": "The crystal's structure or ground state is in some doubt; see the notes after the results.", "values": {"filled_shells": {"Ni 3d": {"electrons_per_atom": 8.9, "centre_eV": -2.26, "lower_mark_eV": -4.1, "upper_mark_eV": -1.1}, "Ru 4d": {"electrons_per_atom": 7.5, "centre_eV": -2.58, "lower_mark_eV": -5.1, "upper_mark_eV": -0.7}, "As 4s": {"electrons_per_atom": 1.7, "centre_eV": -11.91, "lower_mark_eV": -13.4, "upper_mark_eV": -6.6}, "As 4p": {"electrons_per_atom": 3.9, "centre_eV": -4.32, "lower_mark_eV": -6.5, "upper_mark_eV": -1.2}}, "states_at_the_fermi_level_per_eV_per_atom": 0.55, "mean_states_per_eV_per_atom_in_ranges_from_the_fermi_level": {"−1.5 to 0 eV": 0.66, "−0.3 to 0 eV": 0.49, "0 to 0.3 eV": 0.54, "0 to 1.5 eV": 0.44}, "shares_at_the_fermi_level_percent": {"Ni 3d": 30, "As 4p": 27, "Ru 4d": 21, "Ca 3d": 11, "As 4s": 4, "the rest": 7}, "states_at_the_fermi_level_per_eV_per_atom_of_its_element": {"Ca 3d": 0.31, "Ni 3d": 0.55, "Ru 4d": 1.14, "As 4s": 0.057, "As 4p": 0.37}}, "structure": {"cell": {"a": 4.127, "c": 9.684}, "sites": [["Ca", "2g", 0, 0.5, 0.2582], ["Ni", "1a", 0, 0, 0], ["Ni", "2g", 0, 0.5, 0.6204], ["Ru", "1b", 0.5, 0.5, 0], ["As", "1c", 0.5, 0.5, 0.5], ["As", "1d", 0, 0, 0.5], ["As", "2g", 0, 0.5, 0.8627]], "relaxed_in": "r²SCAN", "starting_structure": "a calculated one from the Alexandria database"}, "ground_state": {"method": "r²SCAN", "program": "our DFT code", "energy_above_hull_meV_per_atom": 35, "magnetic_order": "ferromagnetic", "kind_of_order_is_decided_in_this_method": false}, "notes_on_the_results": {"notes": ["Within 1.5 eV of the Fermi level the density of states, per eV and atom and averaged over about 0.1 eV, is highest (1.34) at the lower end of that range. Within 1.5 eV of the Fermi level it is lowest (0.34) at the upper end of that range.", "The remaining notes are on the crystal's structure and ground state.", "The magnetic order is undecided, since the lowest states are too close to rank with confidence. DFT often gives a metal weak moments that the real one lacks, so this one's may not be real."]}, "run_times": {"this_property": ["Our DFT code, r²SCAN single point with density of states, 2 runs (10 atoms, 324 k-points, 1,792-point k-mesh for the density of states, spin-polarised): 73 to 91 s each on 16 vCPUs (AMD EPYC).", "Of these, the runs added for the analysis of the shells (methods run: r²SCAN) used 24 vCPU-minutes.", "Of these, the runs added for the analysis of the Fermi level (methods run: r²SCAN) used 19 vCPU-minutes.", "A calculation may also rest on runs that weren't added for it."]}}